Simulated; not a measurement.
{"formula": "Ni2Au8Zn", "space_group": "C2/m", "property": "magnetic ground state among collinear orders", "method": {"name": "r²SCAN", "program": "dft", "known_error": "On metals of V to Ni other than oxides and halides in our tests, it told rightly whether a magnet has a net moment or is an antiferromagnet in 82 of 96, made strong magnets' net moments 14% too large on average, and gave moments to 13 of 22 that have no magnetic order. Its competing phases and elements may have used any of our builds. Put on one zero, their energies agreed within 0.13 meV per atom in nine of ten, but about one magnetic run in fifty ended in another state."}, "notes": ["The moments are spins alone, and a site's is that within a sphere whose radius is about 0.4 of its atom's shortest bond.", "The values with spin–orbit coupling rest on a further run, with no atom moved and the spins started along c. All the others leave it out.", "Plain r²SCAN's moments in the antiferromagnetic metals that we tested were about right where the measured ones are large, but 1 to 2 μB too high where those are about 2 μB or less. Plain r²SCAN also gives moments, small or large, to many metals that have no magnetic order."], "caution": "Some of these results are doubtful; see the notes after them.", "values": {"magnetic_order": "antiferromagnetic", "kind_of_order_is_decided_in_this_method": false, "net_moment_μB_per_formula_unit": 0.0, "site_moments_μB": {"Ni": [0.35, -0.35]}, "with_spin_orbit": {"sizes_of_spin_moments_μB": {"Ni": 0.24}}, "without_it_on_the_same_k_points": {"sizes_of_spin_moments_μB": {"Ni": 0.32}}, "list_of_orders": [{"order": "the ground state's order (spins opposed in half of the Ni–Ni pairs at 2.92 Å, all at 5.99 Å and all at 6.40 Å)", "energy_meV_per_magnetic_atom": -3.4}, {"order": "spins opposed in half of the Ni–Ni pairs at 2.92 Å, none at 5.99 Å and all at 6.40 Å", "energy_meV_per_magnetic_atom": -1.6}, {"order": "no moments", "energy_meV_per_magnetic_atom": 0}]}, "structure": {"cell": {"a": 13.959, "b": 4.128, "c": 6.433, "beta": 108.78}, "sites": [["Ni", "4i", 0.2745, 0, 0.3642], ["Au", "4i", 0.1024, 0, 0.4597], ["Au", "4i", 0.1794, 0, 0.9257], ["Au", "4i", 0.3544, 0, 0.7954], ["Au", "4i", 0.4535, 0, 0.2697], ["Zn", "2a", 0, 0, 0]], "relaxed_in": "r²SCAN", "starting_structure": "a calculated one from the Alexandria database"}, "ground_state": {"method": "r²SCAN", "program": "dft", "energy_above_hull_meV_per_atom": 64}, "notes_on_the_results": {"notes": ["By their coarse meshes of k-points, the list's energies can be several meV off.", "The magnetic order is undecided, since the lowest states are too close to rank with confidence. The values are for one of them. Spins are opposed in half of the Ni–Ni pairs at 2.92 Å and in all at 4.13 Å. Only some starts reach its moments, and DFT often gives such a metal moments that the real one lacks, so this one's may not be real.", "This is the lowest state found from 14 collinear starts. The list's distances and energies, per Ni, are from rougher runs with fewer k-points, on the structure relaxed from parallel spins. With the two compared states relaxed and with the full k-points, this state lies 1.0 meV per Ni below the state without moments."]}}